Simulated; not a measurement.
{"formula": "C2H4CdCl2N4", "space_group": "P2_1/c", "property": "Bader charges", "method": {"name": "r²SCAN+rVV10, with Bader's analysis of the density", "program": "our DFT code", "known_error": "In our tests on over 100 crystals, our DFT code's and VASP's mean charges of an element differed by 0.01 e in the median, and by about 0.3 e at most, in perchlorates, where our DFT code's match a calculation with all the electrons."}, "notes": ["Sites are numbered by element in the order of the structure's list, and are given only where an element's atoms differ by 0.05 e or more.", "A Bader charge is not an oxidation state: in a salt it's usually smaller, and in an alloy it also counts how the atoms share the space.", "Our own script averages the atoms' charges, and gives any maximum of the density on a bond between two like atoms of a non-metal or metalloid to those atoms.", "The remaining notes are on the crystal's structure and ground state.", "The gap in r²SCAN+rVV10 is typically 20 to 30% too narrow, by our tests."], "values": {"mean_charges_e": {"Cd": 1.27, "C": 1.79, "N": -1.37, "H": 0.49, "Cl": -0.67}, "charges_of_unlike_sites_e": {"N1": -1.42, "N2": -1.32, "N3": -1.42, "N4": -1.31}, "mean_basin_volumes_Å3": {"Cd": 15.5, "C": 5.4, "N": 15.7, "H": 2.8, "Cl": 29.1}}, "structure": {"cell": {"a": 6.73, "b": 8.959, "c": 11.732, "beta": 116.37}, "sites": [["Cd", "4e", 0.2269, 0.0971, 0.4736], ["C", "4e", 0.222, 0.1806, 0.1919], ["C", "4e", 0.2489, 0.031, 0.0422], ["N", "4e", 0.215, 0.1681, 0.0803], ["N", "4e", 0.2266, 0.0174, 0.9247], ["N", "4e", 0.2241, 0.1994, 0.291], ["N", "4e", 0.299, 0.5881, 0.6168], ["H", "4e", 0.2002, 0.1073, 0.8674], ["H", "4e", 0.2549, 0.5822, 0.3936], ["H", "4e", 0.3113, 0.5843, 0.7062], ["H", "4e", 0.3127, 0.6897, 0.5832], ["Cl", "4e", 0.199, 0.5568, 0.1525], ["Cl", "4e", 0.3442, 0.6564, 0.9037]], "relaxed_in": "r²SCAN+rVV10", "starting_structure": "a measured one from the Crystallography Open Database"}, "ground_state": {"method": "r²SCAN+rVV10", "program": "our DFT code", "energy_above_hull_meV_per_atom": 83, "magnetic_order": "none"}, "run_times": {"this_property": ["Our DFT code, r²SCAN+rVV10 single point with Bader charges (52 atoms, 72 k-points): 51 s on 16 vCPUs (AMD EPYC)."]}}